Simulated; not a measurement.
{"formula": "MoMn4Ir", "space_group": "F-43m", "property": "altermagnetism and spin splitting", "method": {"name": "r²SCAN", "program": "The DFT code and BoltzTraP2 26.3.1", "known_error": "Its classing of a given order agreed with a second analysis for all 137 antiferromagnets in our tests, and r²SCAN overstated the largest splitting by 40% in the one metal that we set against photoemission (Yang et al., arXiv:2405.12575)."}, "notes": ["The remaining notes are on the crystal's structure and ground state.", "r²SCAN can give a metal moments that are too large, or that the real one lacks, and can choose the wrong order."], "caution": "The crystal's structure or ground state is in some doubt; see the notes after the results.", "structure": {"cell": {"a": 6.738}, "sites": [["Mo", "4a", 0, 0, 0], ["Mn", "16e", 0.6244, 0.6244, 0.6244], ["Ir", "4c", 0.25, 0.25, 0.25]], "relaxed_in": "r²SCAN", "starting_structure": "a calculated one from the Alexandria database"}, "values": {"is_altermagnet": true, "largest_spin_moment_within_a_sphere_μB": 2.39, "wave_type": "d", "mean_splitting_in_the_top_1_eV_of_filled_states_eV": 0.161, "mean_splitting_in_the_bottom_1_eV_of_empty_states_eV": 0.18, "largest_splitting_in_those_filled_states_eV": 0.745, "largest_spin_polarisation_of_a_current_percent": 14, "is_clearly_below_other_sorts_of_order": null, "best_other_order_less_best_altermagnet_meV_per_magnetic_atom": 17}, "ground_state": {"method": "r²SCAN", "program": "dft", "energy_above_hull_meV_per_atom": 284, "magnetic_order": "antiferromagnetic"}, "notes_on_the_results": {"notes": ["In the calculated order, spins are opposed in 2/3 of the Mn–Mn pairs at 2.37 Å and in 2/3 at 2.39 Å. The real crystal's pattern can be another.", "It is an altermagnet, of d-wave type. No translation or inversion takes one spin's atoms to the other's, but a fourfold rotoinversion does. So the two spins' bands are split, with a sign that changes across two surfaces through Γ. Of the orders that were searched, the best that isn't an altermagnet lies 17 meV per Mn higher. An order that alternates from cell to cell is no altermagnet. For each of the 3 distinct ways to double the cell, the one that is most like this order was also run, with no atom moved from this order's own relaxed structure. The lowest of those, which alternates across the (111) planes, lies 37 meV per Mn higher. The energy that is given for the best other order counts the lowest of the doubled cells too.", "The splittings leave out spin–orbit coupling, and are between each band and the same band of the other spin at its k-point. A mean splitting is over a mesh of 1,009 k-points that is skewed to keep off the planes where symmetry allows no splitting. The largest splitting found in the top 1 eV of the filled states is 0.74 eV, between −1.34 and −0.60 eV from the Fermi level, at a point near k = (0.36, 0.36, 0.21). Bands are paired in order of energy, which understates a splitting where they cross. By BoltzTraP2, at 300 K and with one relaxation time for both spins, a current is polarised by up to 14%, one way along [0 1 1] and the other way along [0 1 −1]. Here k is in the reciprocal axes of the conventional cell.", "The remaining notes are on the crystal's structure and ground state.", "In its magnetic order, a distortion strains the crystal by up to 1.2% and shifts atoms by up to 0.01 Å, which is averaged out in the structure that is given."]}, "run_times": {"this_property": ["r²SCAN single point with band energies (6 atoms, 12×12×12 k-mesh, bands at 504 k-points, spin-polarised): 42 s on 16 vCPUs (AMD EPYC).", "BoltzTraP2, band interpolation and Boltzmann transport for one spin (6 atoms, 7 bands, 428 irreducible k-points): 5 s on 16 vCPUs (Intel Xeon).", "r²SCAN single point, 3 runs (spin-polarised): from 22 s (6 atoms, 8×8×8 k-mesh) to 60 s (12 atoms, 256 k-points) on 4 vCPUs, summing to 2.0 min.", "r²SCAN single point (12 atoms, 256 k-points, spin-polarised): 23 s on 16 vCPUs (AMD EPYC).", "Together these used 27 vCPU-minutes."]}}